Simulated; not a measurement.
{"formula": "InAlAs2", "space_group": "R3m", "property": "Seebeck coefficient against doping and temperature", "of": {"carriers": "electrons"}, "method": {"name": "Boltzmann equation at a constant relaxation time, on HSE06's bands with spin–orbit coupling, as our own script fitted them to its levels and r²SCAN's", "program": "The DFT code and BoltzTraP2 26.3.1"}, "notes": ["BoltzTraP2 interpolated the bands from 226 k-points that symmetry leaves distinct, and misses further points near the edges by about 1 meV.", "Each mass is that of one parabolic band with as many electrons and the same conductivity or Seebeck coefficient.", "The values without an axis are for grains of all orientations side by side.", "While one sign of carrier conducts, the coefficient depends on how the relaxation time changes with energy, and not on its length. The second set of values has scattering in proportion to the density of states, which in doped crystals missed measurements by more, nearly always falling short, and sometimes had the wrong sign.", "Doping only moves the Fermi level in the static crystal's bands, which is crude at 10²¹ per cm³. Phonon drag and polarons are left out, and whether the crystal can be so doped or so heated isn't calculated."], "caution": "Some of these results are doubtful; see the notes after them.", "values": {"net_doping_per_cm3": [1e+18, 1e+19, 1e+20, 1e+21], "seebeck_coefficient_microvolt_per_K": {"300 K": [-188, -60, -60, null], "600 K": [-284, -131, -108, null], "900 K": [-382, -220, -155, null]}, "seebeck_coefficient_with_scattering_by_density_of_states_microvolt_per_K": {"300 K": [-140, -27, 38, null], "600 K": [-218, -57, 54, null], "900 K": [-278, -100, 29, null]}, "seebeck_coefficient_by_axis_microvolt_per_K": {"a": {"300 K": [-189, -60, -58, null], "600 K": [-284, -130, -106, null], "900 K": [-380, -217, -153, null]}, "c": {"300 K": [-188, -59, -66, null], "600 K": [-284, -134, -114, null], "900 K": [-386, -226, -158, null]}}, "conductivity_over_relaxation_time_1e18_per_ohm_m_s": {"300 K": [0.3, 2.5, 14, null], "600 K": [0.27, 2.3, 13, null], "900 K": [0.22, 1.9, 12, null]}, "conductivity_over_relaxation_time_by_axis_1e18_per_ohm_m_s": {"a": {"300 K": [0.32, 2.7, 14, null], "600 K": [0.29, 2.5, 13, null], "900 K": [0.23, 2.0, 12, null]}, "c": {"300 K": [0.26, 2.2, 13, null], "600 K": [0.23, 2.0, 12, null], "900 K": [0.19, 1.7, 11, null]}}, "undoped_seebeck_coefficient_microvolt_per_K": {"900 K": -470}, "undoped_seebeck_coefficient_with_scattering_by_density_of_states_microvolt_per_K": {"900 K": -708}, "undoped_seebeck_coefficient_by_axis_microvolt_per_K": {"a": {"900 K": -403}, "c": {"900 K": -662}}, "undoped_conductivity_over_relaxation_time_1e18_per_ohm_m_s": {"900 K": 0.0013}, "undoped_conductivity_over_relaxation_time_by_axis_1e18_per_ohm_m_s": {"a": {"900 K": 0.0014}, "c": {"900 K": 0.001}}, "undoped_carriers_of_each_sign_per_cm3": {"900 K": 4800000000000000.0}, "fermi_level_above_the_conduction_band_bottom_eV": {"300 K": [0.02, 0.17, 0.41, null], "600 K": [-0.03, 0.15, 0.38, null], "900 K": [-0.12, 0.09, 0.34, null]}, "conductivity_mass_in_electron_masses": {"300 K": [0.094, 0.11, 0.21, null], "600 K": [0.1, 0.12, 0.22, null], "900 K": [0.13, 0.15, 0.24, null]}, "seebeck_mass_in_electron_masses": {"300 K": [0.087, 0.094, 0.44, null], "600 K": [0.096, 0.12, 0.43, null], "900 K": [0.14, 0.18, 0.46, null]}, "highest_power_factor_over_relaxation_time_1e10_W_per_m_K2_s": {"300 K": 5.7, "600 K": 21, "900 K": 45}, "doping_at_that_power_factor_per_cm3": {"300 K": 2e+20, "600 K": 3e+20, "900 K": 3e+20}, "seebeck_coefficient_at_that_power_factor_microvolt_per_K": {"300 K": -47, "600 K": -87, "900 K": -121}, "with_a_coefficient_of_at_least_100_microvolt_per_K": {"highest_power_factor_over_relaxation_time_1e10_W_per_m_K2_s": {"300 K": 1.1, "600 K": 18}, "doping_at_that_power_factor_per_cm3": {"300 K": 2e+18, "600 K": 2e+20}, "seebeck_coefficient_at_that_power_factor_microvolt_per_K": {"300 K": -137, "600 K": -100}}, "gap_of_these_bands_eV": 1.27}, "structure": {"cell": {"a": 4.149, "c": 20.368}, "sites": [["In", "3a", 0, 0, 0], ["Al", "3a", 0, 0, 0.4989], ["As", "3a", 0, 0, 0.1293], ["As", "3a", 0, 0, 0.6186]], "relaxed_in": "r²SCAN+rVV10", "starting_structure": "a guess, made by putting other elements into another crystal's structure, and relaxing or resizing it with learned potentials"}, "ground_state": {"method": "r²SCAN+rVV10", "program": "dft", "energy_above_hull_meV_per_atom": 25, "magnetic_order": "none"}, "notes_on_the_results": {"notes": ["The bands are r²SCAN's, corrected by a fit to HSE06's own levels at 58 k-points. Near the edges the fit misses a point that is left out of it by about 1 meV, on average.", "The bands have a gap of 1.27 eV, against a gap of 1.02 eV in r²SCAN with spin–orbit coupling.", "Within 0.3 eV of their bottom, the conduction bands have minima at Γ (one valley).", "The undoped values hang on the gap, and the coefficient above all on the assumption that electrons and holes have the same relaxation time. At 900 K they hold only for a perfect crystal, since a real one's defects can outnumber so few carriers. At 300 and 600 K the gap is too wide for the sums to give them.", "A null Seebeck coefficient at one doping is where the Fermi level would lie over 0.5 eV beyond the gap, which wasn't calculated.", "The highest power factor is sought among the dopings of 10¹⁷ to 10²¹ per cm³ that give the coefficient the carriers' own sign, and leave the Fermi level within 0.5 eV of the gap. At 600 and 900 K it is still rising at one of those limits. At 300 and 600 K its coefficient is under 100 μV/K in size, so the carriers' own conduction of heat would leave a poor thermoelectric.", "The remaining notes are on the crystal's structure and ground state.", "The crystal lies 25 meV per atom above another structure of this formula, one from Alexandria in space group I-42d.", "At its size, the gap in r²SCAN+rVV10 is typically 20 to 40% too narrow, by our tests, and can be under half the real one."], "on_the_method": {"known_error": "In our only tests with gaps over 1 eV in r²SCAN, on three oxides and TiCoSb, whose gaps reach 2.2 eV, it fell short of all 14 measured coefficients, typically by a third."}}, "run_times": {"this_property": ["r²SCAN single point, 2 runs (4 atoms): 5 s (108 k-points) and 5 s (392 k-points) on 4 vCPUs (AMD EPYC).", "r²SCAN single point with band energies, 2 runs (4 atoms, 108 k-points): 5 s (bands at 68 k-points) and 6 s (bands at 3 k-points) on 4 vCPUs (AMD EPYC).", "r²SCAN+SOC single point with band energies, 4 runs (4 atoms, 108 k-points): from 13 s (bands at 10 k-points) to 31 s (bands at 26 k-points) on 4 vCPUs, summing to 97 s.", "r²SCAN+SOC single point with band energies (4 atoms, 108 k-points, bands at 108 k-points): 10 s on 16 vCPUs (AMD EPYC).", "Gaussian-process model of a hybrid's correction to the bands, 3 runs: 1 to 2 s each on 4 vCPUs, summing to 5 s.", "HSE06+SOC single point with band energies, 2 runs (4 atoms, 64 k-points, light settings): 56 s (bands at 20 k-points) and 1.9 min (bands at 28 k-points) on 16 vCPUs.", "BoltzTraP2, band interpolation and Boltzmann transport (4 atoms, 10 bands, 226 irreducible k-points): 25 s on 4 vCPUs (Intel Xeon).", "BoltzTraP2, band interpolation and search for valleys (4 atoms, 10 bands, 226 irreducible k-points): 18 s on 4 vCPUs (Intel Xeon).", "Together these used 58 vCPU-minutes."]}}